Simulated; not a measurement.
{"film": "phosphosilicate glass with one P to eight Si", "guest": "Cu", "charge": "0", "method": "Plane-wave PAW DFT in our DFT code, at Γ, in fixed periodic cells with one added atom of the guest. Many starts were proposed by a learned potential, and r²SCAN found every structure here, with a cutoff of 330 eV, coarse grids and a held total spin. Energies are single points at those structures, with a free spin and the program's search for lower electronic states, in r²SCAN, r²SCAN+rVV10 and PBEsol at 570 eV, and in HSE06 and DD-PBE0 at 510 eV. (The cutoffs are smooth, and the program's warnings quote their upper ends, 10% higher.) Another method may prefer another site, spin or path than r²SCAN's. DD-PBE0 is PBE0 with 1/ε∞ of exact exchange, here 0.46. A full shell with a wide gap was tested for a magnetic state only in r²SCAN. There is no spin–orbit coupling, and no thermal or zero-point term. A cell's highest filled and lowest empty Kohn–Sham levels are given where they lie at the guest, shifted for its images, which can put them outside the gap.", "cells": "The film is modelled by 5 periodic cells, with no surface, which were chosen from 12 for a low energy and a wide gap. Each was built from chosen groups, with no dangling bond, by Wooten, Winer and Weaire's bond switching on our own rough springs, at a chosen 2.2 g/cm³, so its chemistry is assumed, and a deposited film has more defects. The learned potential PET-MAD-S 1.6 then relaxed each, with or without a brief anneal, and kept whichever of 50 or more local disturbances lowered it, and r²SCAN+rVV10 relaxed it to zero stress. This record uses 3 of them.", "check_against_measurements": "This film and charge haven't been checked. In the method's main check, which it missed, singly charged ions' barriers in SiO₂ and As₂Se₃ were about a quarter too low. Six looser comparisons were from 56% too low to 31% too high, and four disputed or doubtful measurements were missed by factors of 2 to 9.", "known_errors": "Cells' barriers scatter by a median 21% of their mean. A missed chain leaves a barrier too high, and a missed site too low. Searched twice as hard from another seed, 11 barriers under 2.8 eV moved by a mean of 7% (37% at worst). Higher ones are usually too high: 11 moved by a mean of 12% (39% at worst), mostly downwards. The RPA, at r²SCAN's structures, differed from 113 full shells' barriers by a mean of 4%, and VASP's r²SCAN from 14 barriers by 1%. In cells four times as large, 9 barriers at charge +1 moved by a mean of 1.4%, and 3 other saddles weren't found again. Real films have rarer and deeper traps, and other defects, than a few small cells do.", "film_alone": {"atoms_in_a_cell": {"Si": 32, "P": 4, "O": 74}, "density_g_per_cm3": 2.31, "r²SCAN_permittivity_at_Γ_as_a_median_of_three_cells": {"static": 4.0, "optical": 2.19}, "gap_at_Γ_eV": {"r²SCAN": 6.0, "r²SCAN+rVV10": 5.88, "PBEsol": 5.3, "HSE06": 7.1, "DD-PBE0": 10.04}}, "definitions": "A cell's barrier is the highest top on the lowest chain of hops found that takes the guest from its lowest site to a site at least 10 Å away, and counts from the lowest site. The search, in r²SCAN, pulled the guest from the low sites in many directions, ran elastic bands between some of them, converged the saddles that mattered, and relaxed to both sides of each. The other methods were run only at the first site and r²SCAN's one or two highest tops, so they can miss their own highest. It's that atom's own barrier, with no field and no other defect. The charge is the whole cell's, and the barrier has no correction for its images. The film's strain energy is that of its atoms as they stand, with the guest taken away, over the untouched film. Its lasting change compares the last site with the first, each emptied and relaxed. Two of the film's atoms count as bonded up to 0.33 Å over their covalent radii's sum, unless both are Si, Ge, B or P and they share two or more N, O or C neighbours. A bond is listed as broken or made only if their distance also changes by over 0.5 Å, and a metal's contacts with metals, Si or Ge aren't listed.", "this_charge's_mean_energy_over_the_stablest_at_mid-gap_eV": {"r²SCAN": 1.35, "HSE06": 1.91}, "mean_barrier_eV": {"r²SCAN": 1.18, "r²SCAN+rVV10": 1.17, "PBEsol": 1.07, "HSE06": 1.01, "DD-PBE0": 1.07}, "methods_spread_percent_of_r²SCAN's": 14, "methods_agree_on_the_cells'_order": true, "rates": {"about": "log₁₀ of the rate a second of such a move, from each method's mean barrier, with an assumed prefactor of 10¹³ a second, no field, and the film and the charge unchanged. An error of 0.2 eV is 1.5 powers of ten at 400 °C.", "100 °C": {"r²SCAN": -2.9, "r²SCAN+rVV10": -2.8, "PBEsol": -1.5, "HSE06": -0.6, "DD-PBE0": -1.5, "r²SCAN's_slowest_and_fastest_cells": [-8.8, 6.1]}, "400 °C": {"r²SCAN": 4.2, "r²SCAN+rVV10": 4.2, "PBEsol": 5.0, "HSE06": 5.4, "DD-PBE0": 5.0, "r²SCAN's_slowest_and_fastest_cells": [0.9, 9.2]}}, "by_cell": {"cell 1": {"search": "236 pulls and 12 bands met 99 sites and 19 converged saddles, in 8,812 force calls, of which the last 4,144 gained little or nothing.", "barrier_eV": {"r²SCAN": 1.61, "r²SCAN+rVV10": 1.61, "PBEsol": 1.47, "HSE06": 1.4, "DD-PBE0": 1.49}, "r²SCAN": {"lowest_site": {"film's_bonds_changed": {"broken": {"P–O": 1}}, "neighbours_Å": "O 1.85, O 2.07, P 2.18, O 2.56", "guest's_Bader_charge_e": 0.8, "cell's_moment_μB": 1.0, "guest's_Hirshfeld_moment_μB": 0.49, "highest_filled_level": {"over_the_film's_valence_edge_eV": 1.28, "share_on_the_guest": 0.34}, "lowest_empty_level": {"over_the_film's_valence_edge_eV": 2.42, "share_on_the_guest": 0.5}, "film's_strain_energy_eV": 4.88, "atoms_within_3.6_Å_of_the_guest_xyz": "O -0.35 -0.84 -1.61; O 0.65 1.96 0.07; P -0.15 -1.31 1.74; O 2.21 0.24 -1.27; Si 2.02 1.81 -0.87; O -0.05 -0.18 2.86; P -1.60 -1.69 -1.74; O -2.70 -0.95 -0.79; O 1.26 -2.08 1.86; O -1.32 -2.19 1.93; O -1.34 -3.00 -0.91; Si -0.18 3.39 0.43; O -1.68 3.01 0.80"}, "highest_top": {"distance_from_the_lowest_site_Å": 2.2, "film's_bonds_changed_since_then": {"made": {"P–O": 1}}, "neighbours_Å": "O 2.26, O 2.30, P 2.34, O 2.47", "guest's_Bader_charge_e": 0.57, "cell's_moment_μB": 1.0, "guest's_Hirshfeld_moment_μB": 0.31, "highest_filled_level": {"over_the_film's_valence_edge_eV": 3.2, "share_on_the_guest": 0.39}, "lowest_empty_level": {"over_the_film's_valence_edge_eV": 4.3, "share_on_the_guest": 0.37}, "film's_strain_energy_eV": 2.21, "atoms_within_3.6_Å_of_the_guest_xyz": "O 1.60 -0.81 1.39; O -0.06 2.21 -0.63; P 1.24 -1.97 0.24; O -2.07 1.24 0.49; O -0.96 -1.66 -2.03; O 1.47 -1.88 -1.50; O 2.29 1.31 -1.34; O 0.21 -2.96 0.63; Si -1.66 2.55 -0.41; O -1.20 0.41 2.84; Si 1.47 2.68 -1.03; Si -2.48 0.99 2.05; O -2.64 0.20 -2.23; P 0.44 -2.26 -2.60"}, "hops": [{"top_eV": 1.52, "neighbours_at_the_top_Å": "O 2.12, O 2.21, P 2.22, O 2.40", "next_site_eV": 0.8, "neighbours_there_Å": "O 1.78, O 1.99, P 2.17", "guest_moves_Å": 1.6, "film's_largest_move_Å": 1.3}, {"top_eV": 1.61, "neighbours_at_the_top_Å": "O 2.26, O 2.30, P 2.34, O 2.47", "next_site_eV": 0.61, "neighbours_there_Å": "O 2.00", "guest_moves_Å": 4.2, "film's_largest_move_Å": 1.2}, {"top_eV": 1.57, "neighbours_at_the_top_Å": "O 2.17, O 2.27", "next_site_eV": 0.84, "neighbours_there_Å": "O 2.15", "guest_moves_Å": 5.6, "film's_largest_move_Å": 0.2}, {"top_eV": 1.39, "neighbours_at_the_top_Å": "O 2.04, O 2.08", "next_site_eV": 0.61, "neighbours_there_Å": "O 1.93, Si 2.53", "guest_moves_Å": 5.3, "film's_largest_move_Å": 0.3, "lesser_sites_passed": 2}, {"top_eV": 0.97, "neighbours_at_the_top_Å": "O 2.04", "next_site_eV": 0.9, "neighbours_there_Å": "O 2.07, O 2.53", "guest_moves_Å": 2.2, "film's_largest_move_Å": 0.9}], "film's_bonds_changed_at_the_end": {"made": {"P–O": 1}}, "lasting_change_in_the_film_eV": 0.0}}, "cell 2": {"search": "217 pulls and 9 bands met 52 sites and 11 converged saddles, in 5,457 force calls, of which the last 3,644 gained little or nothing.", "barrier_eV": {"r²SCAN": 0.51, "r²SCAN+rVV10": 0.52, "PBEsol": 0.48, "HSE06": 0.45, "DD-PBE0": 0.46}, "r²SCAN": {"lowest_site": {"film's_bonds_changed": "none", "neighbours_Å": "O 1.95", "guest's_Bader_charge_e": 0.14, "cell's_moment_μB": 1.0, "guest's_Hirshfeld_moment_μB": 0.6, "highest_filled_level": {"over_the_film's_valence_edge_eV": 4.3, "share_on_the_guest": 0.62}, "film's_strain_energy_eV": 0.14, "atoms_within_3.6_Å_of_the_guest_xyz": "O 1.04 -1.31 1.00; O 0.19 -0.76 -2.97; O 2.15 0.78 -2.14; P 0.84 -2.61 1.66; Si 0.84 0.71 -3.10; O -3.25 0.70 0.29; O -1.94 2.51 -1.11; O 2.05 1.73 2.15; O -0.28 2.73 2.14; O -0.33 1.81 -3.07"}, "highest_top": {"distance_from_the_lowest_site_Å": 7.5, "film's_bonds_changed_since_then": "none", "neighbours_Å": "none (the nearest is O at 2.68)", "guest's_Bader_charge_e": 0.13, "cell's_moment_μB": 1.0, "guest's_Hirshfeld_moment_μB": 0.61, "highest_filled_level": {"over_the_film's_valence_edge_eV": 3.51, "share_on_the_guest": 0.65}, "lowest_empty_level": {"over_the_film's_valence_edge_eV": 4.66, "share_on_the_guest": 0.59}, "film's_strain_energy_eV": 0.06, "atoms_within_3.6_Å_of_the_guest_xyz": "O 0.32 -0.12 -2.66; O 0.24 1.38 2.47; O -2.62 -0.98 0.50; O 2.46 -0.82 -1.42; Si 1.85 0.37 -2.32; O -0.81 -2.93 0.55; O -2.31 1.12 1.75; O 2.08 1.76 -1.50; P -2.74 -0.37 1.95; Si -2.29 -2.53 0.09; Si 2.89 -1.86 -0.27; O 1.79 -3.00 0.04; O 1.94 2.79 0.95; Si -1.25 1.93 2.72; O 3.19 -1.15 1.16"}, "hops": [{"top_eV": 0.38, "neighbours_at_the_top_Å": "none (the nearest is O at 3.12)", "next_site_eV": 0.3, "neighbours_there_Å": "O 2.14", "guest_moves_Å": 6.0, "film's_largest_move_Å": 0.1, "lesser_sites_passed": 2}, {"top_eV": 0.4, "neighbours_at_the_top_Å": "none (the nearest is O at 2.63)", "next_site_eV": 0.15, "neighbours_there_Å": "O 2.05", "guest_moves_Å": 4.6, "film's_largest_move_Å": 0.1, "lesser_sites_passed": 1}, {"top_eV": 0.51, "neighbours_at_the_top_Å": "none (the nearest is O at 2.68)", "next_site_eV": 0.3, "neighbours_there_Å": "O 2.13", "guest_moves_Å": 5.6, "film's_largest_move_Å": 0.1, "lesser_sites_passed": 1}, {"top_eV": 0.42, "top_is": "a site with next to no barrier beside it", "neighbours_at_the_top_Å": "O 2.37", "next_site_eV": 0.42, "neighbours_there_Å": "O 2.37", "guest_moves_Å": 2.3, "film's_largest_move_Å": 0.1}], "film's_bonds_changed_at_the_end": "none", "lasting_change_in_the_film_eV": 0.0}}, "cell 3": {"search": "350 pulls and 25 bands met 80 sites and 25 converged saddles, in 9,823 force calls, of which the last 3,580 gained little or nothing.", "barrier_eV": {"r²SCAN": 1.42, "r²SCAN+rVV10": 1.38, "PBEsol": 1.25, "HSE06": 1.19, "DD-PBE0": 1.25}, "r²SCAN": {"lowest_site": {"film's_bonds_changed": {"broken": {"P–O": 1}}, "neighbours_Å": "O 1.78, O 1.90, P 2.21", "guest's_Bader_charge_e": 0.88, "cell's_moment_μB": 1.0, "guest's_Hirshfeld_moment_μB": 0.38, "highest_filled_level": {"over_the_film's_valence_edge_eV": 1.71, "share_on_the_guest": 0.3}, "lowest_empty_level": {"over_the_film's_valence_edge_eV": 3.17, "share_on_the_guest": 0.39}, "film's_strain_energy_eV": 5.29, "atoms_within_3.6_Å_of_the_guest_xyz": "O 1.32 1.09 -0.50; O -1.39 -1.16 0.56; P -0.83 -1.95 -0.62; O -0.14 2.32 1.77; Si 1.65 1.91 -1.80; O 2.04 0.83 2.30; O -0.19 -3.32 -0.14; O -2.01 -2.38 -1.57; O 0.08 -0.33 3.49; Si 1.45 2.34 2.18; O 0.32 2.53 -2.48"}, "highest_top": {"distance_from_the_lowest_site_Å": 3.8, "film's_bonds_changed_since_then": {"made": {"P–O": 1}}, "neighbours_Å": "O 2.17, O 2.34", "guest's_Bader_charge_e": 0.2, "cell's_moment_μB": 1.0, "guest's_Hirshfeld_moment_μB": 0.49, "highest_filled_level": {"over_the_film's_valence_edge_eV": 4.43, "share_on_the_guest": 0.54}, "film's_strain_energy_eV": 0.2, "atoms_within_3.6_Å_of_the_guest_xyz": "O 0.61 -1.62 1.31; O 0.45 2.25 -0.44; O -1.00 -2.72 -0.42; O -2.04 1.62 -1.47; O -2.88 -0.72 -0.41; O 1.54 0.51 2.54; Si -1.05 2.72 -0.82; Si 1.72 -1.08 2.36; Si -0.14 -3.00 0.90; Si -2.15 -1.93 -1.22; O 2.87 1.32 0.02; O 2.01 -2.03 -1.46; Si 2.03 2.48 -0.73; Si -3.24 0.81 -0.75; O -1.69 -1.36 -2.67"}, "hops": [{"top_eV": 1.19, "neighbours_at_the_top_Å": "O 1.86, O 1.94, O 2.33", "next_site_eV": 1.02, "neighbours_there_Å": "O 1.80, O 1.92", "guest_moves_Å": 1.5, "film's_largest_move_Å": 2.0, "lesser_sites_passed": 1}, {"top_eV": 1.37, "neighbours_at_the_top_Å": "O 1.92, O 2.06", "next_site_eV": 0.81, "neighbours_there_Å": "O 1.97", "guest_moves_Å": 1.3, "film's_largest_move_Å": 0.7}, {"top_eV": 1.42, "neighbours_at_the_top_Å": "O 2.17, O 2.34", "next_site_eV": 0.97, "neighbours_there_Å": "O 2.17", "guest_moves_Å": 5.8, "film's_largest_move_Å": 0.3, "lesser_sites_passed": 1}, {"top_eV": 1.41, "neighbours_at_the_top_Å": "O 2.13, O 2.46, Si 2.56", "next_site_eV": 0.73, "neighbours_there_Å": "O 2.00, O 2.37, Si 2.39", "guest_moves_Å": 4.7, "film's_largest_move_Å": 0.8, "lesser_sites_passed": 1}], "film's_bonds_changed_at_the_end": {"made": {"P–O": 1}}, "lasting_change_in_the_film_eV": 0.0}}}, "doubts": ["Some of these results are doubtful; see the notes after them."], "notes_on_the_results": {"doubts": ["At the highest top in cell 1, the program questions the state or energy in DD-PBE0 (unconfirmed_state)."]}, "run_times": ["further relaxations at one charge, in r²SCAN at the searches' cutoff, in our DFT code, 3 runs (111 atoms): 99 to 111 s each on one H200.", "a stretch of the search for hops, in r²SCAN at the searches' cutoff, in our DFT code, 3 runs (111 atoms): 1,044 to 1,565 s each on one H200.", "bands that could complete a lower chain, in r²SCAN at the searches' cutoff, in our DFT code, 2 runs (111 atoms): 100 to 109 s each on one H100.", "single points in r²SCAN, with the search for lower states, in our DFT code, 9 runs (110 to 111 atoms): 97 to 675 s each on 8 vCPUs (AMD EPYC, AMD EPYC 9755).", "single points in r²SCAN, then r²SCAN+rVV10, then PBEsol, with the search for lower states, in our DFT code, 9 runs (111 atoms): 116 to 211 s each on 8 vCPUs (AMD EPYC, AMD EPYC 9755).", "single points in HSE06, then DD-PBE0, with the search for lower states, in our DFT code, 8 runs (111 atoms): 25 to 55 s each on one H200.", "relaxations of the film with the guest taken out, in r²SCAN at the searches' cutoff, in our DFT code, 3 runs (110 atoms): 119 to 211 s each on 4 vCPUs (AMD EPYC, AMD EPYC 9755).", "a stretch of the search for hops, in r²SCAN at the searches' cutoff, in our DFT code (111 atoms): 794 s on one H100.", "single points in HSE06, then DD-PBE0, with the search for lower states, in our DFT code (111 atoms): 26 s on one H100."]}